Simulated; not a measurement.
{"molecule": "AuMe(PH3)", "what": "The cross section and rate for the ionisation of methyl(phosphine)gold by electrons, with its polarisability, in the gas", "formula": "CH6AuP", "ligands": {"Me": "methyl", "PH3": "phosphine"}, "about": "Each species is calculated as one molecule in vacuum, in its lowest form found. Molecules are chosen to fill series, and some have never been made.", "series": ["The ions of MMe(PH3), in the gas", "The ions of AuMeL (L neutral), in the gas"], "method": {"structure": "The lowest form found of the neutral, a singlet, from starts that the learned potential OrbMol-v2 proposed. It was relaxed in ωB97X-D3(BJ), in PySCF.", "cross_section": "The binary-encounter-Bethe (BEB) model of Kim and Rudd (Phys. Rev. A 50, 3954), a formula with no fitted constant, on the binding and kinetic energies of Hartree–Fock orbitals from PySCF 2.15.1. Those are in def2-TZVP. The level with the largest share (99%) of the orbital that ωB97X-D3(BJ)'s ion lacks is moved to ωB97M-V's vertical ionisation energy, as is any that lies above that, and the others keep Hartree–Fock's energies, which are often too deep. The rates depend strongly on those levels, so they're rougher than the peak. It's the total over all the ions that a collision gives, but leaves out excitation followed by autoionisation. Orbitals of like energies are listed together. Atoms beyond Ne have that basis uncontracted, and SBKJC core potentials, after Huo and Kim (Chem. Phys. Lett. 319, 576). Ionisation from those cores is left out.", "on_G₀W₀'s_levels": "The same sum, on ωB97X-D3(BJ)'s orbitals in that basis, with their binding energies from PySCF's G₀W₀ (density-fitted, by analytic continuation), and with no level moved. Each estimates a band of the photoelectron spectrum, without spin–orbit coupling, though beyond about 20 eV a real band often breaks up into satellites. Levels that DFT puts deeper than 40 eV only keep DFT's energies, and are marked so. A level's make-up is Löwdin's, in the free atoms' orbitals.", "dipole_and_polarisability": "ωB97M-V without its VV10 term, in PySCF, with all electrons in x2c-TZVPPall and diffuse functions. The polarisability is the electronic part alone, from the dipole in small static fields."}, "checks_against_measurements": ["On 1 measured peak cross section of a transition metal's compound, BEB on Hartree–Fock's levels is off by 0.30 Å² (2.0%), but that is too few to judge. BEB on G₀W₀'s levels is off by 9.7%.", "The rates, and the cross sections away from the peak, aren't checked.", "On 23 measured first photoelectron bands of transition metals' compounds (mostly closed shells), G₀W₀ is off by a mean of 0.25 eV (2.6%) and at most 0.7 eV, which passes the limit of 5% that was set beforehand. Their deeper levels aren't checked.", "On 16 measured polarisabilities (of hydrides, halides, three metallocenes and OsO4), ωB97M-V is off by a mean of 0.31 Å³ (3.6%), which passes the limit of 6% that was set beforehand, as do its trends. It had no case like this one, so this counts as unchecked."], "vertical_ionisation_energy_eV": {"ωB97M-V": 8.64, "PBE0-D3(BJ)": 8.65, "r²SCAN-D4": 8.7, "B2GP-PLYP-D3(BJ)": 8.78, "CCSD(T)": 8.84}, "Hartree–Fock_orbitals_[binding_eV,kinetic_eV,electrons]": [[8.7, 29.5, 2, "moved to the ionisation energy"], [10.9, 37.1, 2], [11.9, 55.6, 4], [12.3, 69.0, 4], [14.1, 34.6, 4], [15.4, 36.0, 2], [15.9, 19.0, 4], [23.6, 32.6, 2], [24.9, 11.3, 2], [75.0, 68.0, 6], [127.8, 52.4, 2], [303.7, 436.0, 2]], "BEB_cross_section_Å²": {"10 eV": 0.273, "12 eV": 0.798, "15 eV": 2.34, "20 eV": 5.47, "30 eV": 9.74, "50 eV": 13.1, "70 eV": 13.7, "100 eV": 13.2, "200 eV": 10.5, "500 eV": 6.19, "1000 eV": 3.76}, "its_peak": {"eV": 71, "Å²": 13.7}, "BEB_rate_coefficient_for_Maxwellian_electrons_m³_per_s": {"kT = 2 eV": {"value": 4.7e-16, "with_the_methods'_highest_and_lowest_ionisation_energies": [4.3e-16, 4.7e-16]}, "kT = 3 eV": {"value": 3.4e-15, "with_the_methods'_highest_and_lowest_ionisation_energies": [3.2e-15, 3.4e-15]}, "kT = 5 eV": {"value": 2e-14, "with_the_methods'_highest_and_lowest_ionisation_energies": [2e-14, 2e-14]}, "kT = 10 eV": {"value": 1e-13, "with_the_methods'_highest_and_lowest_ionisation_energies": [9.8e-14, 1e-13]}}, "on_G₀W₀'s_levels": {"G₀W₀_levels_[binding_eV,kinetic_eV,electrons,make-up]": [[8.7, 29.8, 2, "50% C 2p, 29% Au 6s"], [10.2, 39.3, 2, "36% Au 5d, 31% P 3p"], [10.5, 58.5, 4, "74% Au 5d"], [10.5, 67.1, 4, "98% Au 5d"], [13.1, 32.3, 4, "46% C 2p, 30% H 1s"], [14.1, 34.0, 2, "38% P 3p, 36% Au 5d"], [15.1, 18.3, 4, "46% H 1s, 46% P 3p"], [20.8, 33.9, 2, "52% C 2s, 41% H 1s"], [22.3, 10.9, 2, "58% P 3s, 35% H 1s"], [66.9, 68.7, 6, "100% Au 5p", "DFT's"], [115.6, 53.8, 2, "98% Au 5s", "DFT's"], [278.1, 435.6, 2, "99% C 1s", "DFT's"]], "BEB_cross_section_Å²": {"10 eV": 0.265, "12 eV": 1.31, "15 eV": 3.35, "20 eV": 7.05, "30 eV": 11.8, "50 eV": 15.2, "70 eV": 15.7, "100 eV": 15.1, "200 eV": 11.8, "500 eV": 6.92, "1000 eV": 4.18}, "its_peak": {"eV": 68, "Å²": 15.7}, "BEB_rate_coefficient_for_Maxwellian_electrons_m³_per_s": {"kT = 2 eV": 6.5e-16, "kT = 3 eV": 4.6e-15, "kT = 5 eV": 2.6e-14, "kT = 10 eV": 1.2e-13}, "agreement": "Its first level, at 8.66 eV, is within 1% of ωB97M-V's vertical ionisation energy without its spin–orbit shift. Its peak is 15% above that on Hartree–Fock's levels, and its rate at kT = 3 eV is 37% above theirs."}, "in_ωB97M-V": {"dipole_moment_D": 4.55, "mean_polarisability_Å³": 11.5}, "atoms_in_ωB97X-D3(BJ)_Å": "Au 0.000 0.000 0.000; C 1.754 -0.372 -1.024; H 1.655 -1.256 -1.661; H 2.021 0.476 -1.662; H 2.582 -0.547 -0.330; P -1.938 0.413 1.133; H -2.346 1.744 1.324; H -2.060 -0.034 2.461; H -3.145 -0.104 0.629", "run_times": ["ωB97X-D3(BJ) relaxations of a neutral species, with its vibrations, and its single points in four functionals and with spin–orbit coupling, and its ions at that structure, its Hartree–Fock orbitals and its dipole in small fields, in PySCF (9 atoms): 353 s on 4 vCPUs (AMD EPYC).", "ωB97X-D3(BJ) single points of a neutral and its cation, with the neutral's Hartree–Fock orbitals and G0W0 levels, in PySCF (9 atoms): 65 s on 4 vCPUs (Intel Xeon)."]}